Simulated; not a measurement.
{"formula": "C24H16CoN10Se2", "space_group": "P-1", "property": "magnetic ground state among collinear orders", "method": {"name": "r²SCAN+rVV10", "program": "dft", "known_error": "On insulators without a U in our tests, it told rightly whether a magnet has a net moment or is an antiferromagnet in 124 of 135, missed measured ordered moments by 0.4 μB on average, and gave an order to 9 of 22 that really have none. Its competing phases and elements may have used any of our builds. Put on one zero, their energies agreed within 0.13 meV per atom in nine of ten, but about one magnetic run in fifty ended in another state."}, "notes": ["The moments are spins alone, and a site's is that within a sphere whose radius is about 0.4 of its atom's shortest bond.", "A label such as N3 counts that element's sites, in the structure's order.", "Without a U, the gap in r²SCAN+rVV10 of a compound with moments on an open d shell can be several times too narrow."], "caution": "Some of these results are doubtful; see the notes after them.", "structure": {"cell": {"a": 7.973, "b": 8.393, "c": 9.315, "alpha": 82.02, "beta": 73.78, "gamma": 77.41}, "sites": [["Co", "1a", 0, 0, 0], ["C", "2i", 0.0014, 0.7981, 0.7333], ["C", "2i", 0.2538, 0.1545, 0.7287], ["C", "2i", 0.2903, 0.4897, 0.8638], ["C", "2i", 0.3438, 0.3636, 0.9612], ["C", "2i", 0.3613, 0.8212, 0.9939], ["C", "2i", 0.3907, 0.94, 0.8659], ["C", "2i", 0.4063, 0.504, 0.2756], ["C", "2i", 0.4148, 0.1706, 0.6269], ["C", "2i", 0.4162, 0.5565, 0.7449], ["C", "2i", 0.4309, 0.9338, 0.3529], ["C", "2i", 0.4433, 0.0513, 0.232], ["C", "2i", 0.4735, 0.6991, 0.0602], ["N", "2i", 0.0156, 0.1481, 0.1523], ["N", "2i", 0.1849, 0.7024, 0.185], ["N", "2i", 0.1925, 0.8162, 0.0737], ["N", "2i", 0.2413, 0.043, 0.8462], ["N", "2i", 0.3557, 0.6303, 0.1785], ["H", "2i", 0.1303, 0.2335, 0.717], ["H", "2i", 0.1502, 0.5397, 0.8769], ["H", "2i", 0.2476, 0.3108, 0.0508], ["H", "2i", 0.302, 0.9248, 0.4295], ["H", "2i", 0.2988, 0.4609, 0.3609], ["H", "2i", 0.3254, 0.1348, 0.2148], ["H", "2i", 0.3709, 0.6561, 0.6694], ["H", "2i", 0.4169, 0.2639, 0.5342], ["Se", "2i", 0.0223, 0.713, 0.564]], "relaxed_in": "r²SCAN+rVV10", "starting_structure": "a measured one from the Crystallography Open Database"}, "values": {"magnetic_order": "ferromagnetic", "kind_of_order_is_decided_in_this_method": false, "net_moment_μB_per_formula_unit": 3.0, "magnetisation_T": 0.06, "site_moments_μB": {"Co": 2.55, "N3": 0.03, "N4": 0.04}, "list_of_orders": [{"order": "spins opposed in none of the Co–Co pairs at 7.97 Å, all at 8.39 Å and none at 9.32 Å", "energy_meV_per_magnetic_atom": -0.1}, {"order": "spins opposed in all of the Co–Co pairs at 7.97 Å, all at 8.39 Å and none at 9.32 Å", "energy_meV_per_magnetic_atom": 0.0}, {"order": "spins opposed in all of the Co–Co pairs at 7.97 Å, none at 8.39 Å and none at 9.32 Å", "energy_meV_per_magnetic_atom": 0.0}, {"order": "parallel spins", "energy_meV_per_magnetic_atom": 0}]}, "ground_state": {"method": "r²SCAN+rVV10", "program": "dft", "energy_above_hull_meV_per_atom": 270}, "notes_on_the_results": {"notes": ["By their coarse meshes of k-points, the list's energies can be several meV off.", "The magnetic order is undecided, since the lowest states are too close to rank with confidence. One of them has opposed spins and no net moment, and the values are for another. The spins lie 8.0 Å or more apart and hardly couple, so they would be paramagnetic at all but the lowest temperatures.", "No state is clearly lower than this one, of those found from nine collinear starts. The list's distances and energies, per Co, are from rougher runs with fewer k-points, on the structure relaxed from parallel spins. With the full k-points, and relaxed only where that promised a gain, the best other state lies 0.1 meV per Co lower. That is so slight that parallel spins are shown by convention. The gap depends on the order: in r²SCAN+rVV10 and on the same k-points, another state, with opposed spins and no net moment, has a gap that is 0.06 eV wider. The list leaves out further states, from 0.0 up.", "Other spin states of Co were relaxed from the one that is given, of a net 3 μB per Co, with any net moment held. They kept its symmetry, so another distortion could lower them. The state of 1 μB lies 60 meV per Co lower. So the state of 3 μB, to which every other result here belongs, isn't the lowest."]}}